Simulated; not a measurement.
{"formula": "Sc4Co3Ir", "space_group": "Pmmm", "property": "magnetocrystalline anisotropy and orbital moments", "method": {"name": "r²SCAN with spin–orbit coupling, in the projected form, by second variation, summed by tetrahedra, without the spins' canting", "program": "dft", "known_error": "On 20 ferromagnetic metals in our tests, given their measured structures and orders, it had the measured easy direction for 16 and the anisotropy constant within a factor of two for 10, but another order can reverse its sign. r²SCAN has no unique form for spins that can tilt. On 60 random magnets with small cells, in the DFT code but with smearing, older PAW data and coarser k-meshes, the spin–orbit part in its multicollinear form, which we trust less, differed from the projected form's by a median of 21%, and had the other sign for 6."}, "notes": ["With so heavy an element, second variation can be a third off a self-consistent result.", "The anisotropy is for 0 K, and includes the dipolar energy. We haven't tested the orbital moments against measurements.", "The remaining notes are on the crystal's structure and ground state.", "r²SCAN puts the magnetic metals Cr, Fe and Co too low in energy beside many of their compounds, so one that has been made can seem unstable, most of all where that element is among its competing phases.", "r²SCAN can give a metal moments that are too large, or that the real one lacks, and can choose the wrong order."], "caution": "The crystal's structure or ground state is in some doubt; see the notes after the results.", "values": {"anisotropy_constant_MJ_per_m3": 3.22, "anisotropy_energy_meV_per_magnetic_atom": 0.85, "easy_axis": "a", "hard_axis": "[0 1 −0.44]", "direction_is_clear_of_the_k_point_error": true, "orbital_moments_μB": {"spins along a": {"Co1": 0.053, "Co2": 0.045, "Ir": 0.016}, "spins along [0 1 0.57]": {"Co1": 0.044, "Co2": 0.041, "Ir": 0.022}}}, "structure": {"cell": {"a": 3.169, "b": 4.47, "c": 8.941}, "sites": [["Sc", "1a", 0, 0, 0], ["Sc", "1c", 0, 0, 0.5], ["Sc", "2r", 0, 0.5, 0.2462], ["Co", "1f", 0.5, 0.5, 0], ["Co", "2s", 0.5, 0, 0.2487], ["Ir", "1h", 0.5, 0.5, 0.5]], "relaxed_in": "r²SCAN", "starting_structure": "a calculated one from the Alexandria database"}, "ground_state": {"method": "r²SCAN", "program": "dft", "energy_above_hull_meV_per_atom": 12, "magnetic_order": "antiferromagnetic", "kind_of_order_is_decided_in_this_method": false}, "notes_on_the_results": {"notes": ["In the calculated order, spins are opposed in half of the Co1–Co2 pairs at 3.15 Å and in none of the Co1–Co1 pairs at 3.17 Å. An element's sites are numbered as they come in the structure. The real crystal's pattern can be another.", "Spin–orbit coupling is added to the collinear state by second variation. In r²SCAN the spin moments within atomic spheres are Sc3 ±0.08, Co1 ±1.26, Co2 ±1.27, Ir ±0.07 μB.", "The easiest direction is a. Spins along [0 1 0.57] cost 0.85 meV per magnetic atom more, and along [0 1 −0.44], the hardest, 0.95. The barrier between the first two is K = 3.22 MJ/m³, to within about 0.05 from the k-points and how they are summed. The order has less symmetry than the crystal, and these directions are for one of its domains.", "In meV per magnetic atom, the energy along [0 1 0.57] less that along a is made of +0.85 from spin–orbit coupling in second variation with smearing, −0.01 from removing the smearing and +0.01 from the dipolar fields between the atoms (without a sample's shape). Half the change in each element's spin–orbit energy is Sc −0.02, Co +0.12, Ir +0.69. That splits what two elements cause together equally between them, and would add up to the first part if second order were exact.", "Orbital moments are means over a site's atoms, projected on orthogonalised (Löwdin) atomic orbitals, in second variation, and positive where parallel to the atom's spin.", "The dipolar part is summed over the spin density of the run without spin–orbit coupling. It leaves out each atom's field on itself, taking an atom to be all the points that lie nearest to it. With touching spheres as the atoms, it would be +0.00 meV per magnetic atom, in place of +0.01.", "In its projected form, r²SCAN sees the spin density only along the direction that is being tested, so a tilt of the spins away from that direction has no exchange field. Symmetry lets the spins cant when they lie along some of these directions. The projected form leaves out the energy of that canting, which can exceed the whole anisotropy, and reverse its sign.", "The finest k-mesh has 1,296 points. The directions' energies are summed on it by tetrahedra, which have no smearing but converge more slowly with the k-mesh. The density, the spin and orbital moments and the elements' shares have a Gaussian smearing of 0.1 eV. The PAW data and the cutoff, of 627 eV, are the defaults of the DFT code.", "The remaining notes are on the crystal's structure and ground state.", "In its magnetic order, a distortion strains the crystal by up to 1.0% and shifts atoms by up to 0.02 Å, which is averaged out in the structure that is given."]}, "run_times": {"this_property": ["r²SCAN single point (16 atoms, 162 k-points, spin-polarised): 48 s on 8 vCPUs (Intel Xeon).", "NumPy and SciPy, dipolar sum over the spin density: 7 s on 8 vCPUs (Intel Xeon).", "r²SCAN single point with force-theorem magnetic anisotropy, continued from the converged state (16 atoms, 162 k-points, 1,296-point k-mesh for the non-self-consistent bands, spin-polarised): 9.3 min on 8 vCPUs (Intel Xeon).", "Together these used 82 vCPU-minutes."]}}